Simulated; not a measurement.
{"formula": "Au2BiSb", "space_group": "Pmmn", "property": "electric field gradients and quadrupole couplings", "method": {"name": "r²SCAN+rVV10", "program": "dft", "known_error": "These runs use's own PAW data, which differ from the ground state's."}, "notes": ["Spin–orbit coupling is left out, which can move the gradients at and beside Au, Bi and Sb. In our tests it moved some heavy elements' by next to nothing, and Bi's in Bi₂Se₃ by over half."], "caution": "Some of these results are doubtful; see the notes after them.", "structure": {"origin_choice": 2, "cell": {"a": 4.481, "b": 5.564, "c": 7.772}, "sites": [["Au", "4e", 0.25, 0.5007, 0.2331], ["Bi", "2a", 0.25, 0.25, 0.5802], ["Sb", "2b", 0.25, 0.75, 0.9095]], "relaxed_in": "r²SCAN+rVV10", "starting_structure": "a calculated one from the Alexandria database"}, "values": {"sites": {"Au": {"Vzz_1e21_V_per_m2": -9.28, "asymmetry": 0.26, "isotope": "197Au", "quadrupole_coupling_size_MHz": 123, "highest_NQR_line_MHz": 62.0}, "Bi": {"Vzz_1e21_V_per_m2": 6.32, "asymmetry": 0.43, "Vzz_axis": "along c", "isotope": "209Bi", "quadrupole_coupling_size_MHz": 64.5, "highest_NQR_line_MHz": 10.6}, "Sb": {"Vzz_1e21_V_per_m2": -3.13, "asymmetry": 0.03, "isotope": "121Sb", "quadrupole_coupling_size_MHz": 41.1, "highest_NQR_line_MHz": 12.3}}}, "ground_state": {"method": "r²SCAN+rVV10", "program": "dft", "energy_above_hull_meV_per_atom": 29, "magnetic_order": "none"}, "notes_on_the_results": {"notes": ["The gradients are for atoms at rest. Vzz is the tensor's principal value of largest size. A coupling is the size of eQVzz/h, for the isotope's tabulated quadrupole moment Q (Stone, IAEA, INDC(NDS)-0833, 2021, and for Bi arXiv:2503.19488).", "At Bi, a coarser mesh of k-points changes the gradient by 7%.", "By Löwdin's projections in the DFT code, Bi's p orbital along the axis of Vzz holds 1.08 electrons, and the two across it 1.09 each on average. These counts move charge from anions to cations, so they compare only between sites with like neighbours, and to about 0.03 electron. In our tests an imbalance of under 0.2 electron followed the gradient poorly.", "The gradient at Au is less sure than the known error says. Those of linear gold(I) were 11 to 38% too small, and those of square-planar gold(III) up to 1.9 mm/s off, most of all where the measured one is near zero.", "At Au and Sb, a coarser mesh of k-points may change the gradient by up to a quarter, or by 0.04 × 10²¹ V/m² where it is small."]}, "run_times": {"this_property": ["r²SCAN+rVV10 single point with electric field gradients (8 atoms, 2,080 k-points): 2.4 min on 4 vCPUs (Intel Xeon).", "r²SCAN+rVV10 single point with electric field gradients on a coarser k-mesh as a check (8 atoms, 980 k-points): 35 s on 4 vCPUs (Intel Xeon).", "r²SCAN+rVV10 single point (8 atoms, 480 k-points): 13 s on 16 vCPUs (AMD EPYC).", "Together these used 15 vCPU-minutes."]}}